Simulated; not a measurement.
{"formula": "CaHfV2O8", "space_group": "I-4m2", "property": "infrared spectrum", "method": {"name": "r²SCAN, from the harmonic vibrations at Γ and the Born charges", "program": "dft", "known_error": "In our tests of r²SCAN on 200 measured infrared and Raman lines of 41 crystals, half of the frequencies were within 1.6% and nine in ten within 7%, soft ones worst, but no intensity was compared with a measurement."}, "notes": ["By symmetry, the optical modes are 4A1 + 2B1, seen in Raman spectra alone; 7B2 + 9E, seen in both Raman and infrared spectra; and 2A2, seen in neither.", "Only a few kinds of bond are examined in naming a mode's motion, so it may also stretch others.", "The lines are at their harmonic, transverse frequencies. Stability away from Γ wasn't calculated. Intensities are areas, averaged over directions and for a mole of the formula as it's written. A relative one has the largest as 100, and is null where symmetry forbids the line. Brackets give the direction of the field that is absorbed. Only the main shares of the kinetic energy are given.", "The values leave out spin–orbit coupling.", "The remaining notes are on the crystal's structure and ground state.", "In our tests on thirteen oxides of pentavalent V, the gap in r²SCAN was from 13% narrower than the measured one to 30% wider, and more often wider."], "structure": {"cell": {"a": 6.985, "c": 6.128}, "sites": [["Ca", "2a", 0, 0, 0], ["Hf", "2c", 0, 0.5, 0.25], ["V", "2b", 0, 0, 0.5], ["V", "2d", 0, 0.5, 0.75], ["O", "8i", 0.1978, 0, 0.6646], ["O", "8i", 0.3219, 0, 0.06]], "relaxed_in": "r²SCAN", "starting_structure": "a calculated one from the Alexandria database"}, "values": {"infrared_active_lines": 16, "strongest_line_cm-1": 775, "its_intensity_km_per_mol": 6234, "total_intensity_km_per_mol": 12847, "highest_polar_longitudinal_frequency_cm-1": 981, "lines": [{"frequency_cm-1": 90, "symmetry": "A2", "relative_intensity": null, "raman_active": false, "kinetic_energy": "O 100%", "motion": "turns VO₄ groups"}, {"frequency_cm-1": 138, "symmetry": "E (⊥ c)", "relative_intensity": 3, "raman_active": true, "kinetic_energy": "Hf 42%, V 25%, Ca 18%"}, {"frequency_cm-1": 150, "symmetry": "B2 (∥ c)", "relative_intensity": 8, "raman_active": true, "kinetic_energy": "Hf 54%, O 18%, Ca 18%"}, {"frequency_cm-1": 164, "symmetry": "E (⊥ c)", "relative_intensity": 0, "raman_active": true, "kinetic_energy": "O 87%", "motion": "turns VO₄ groups"}, {"frequency_cm-1": 191, "symmetry": "E (⊥ c)", "relative_intensity": 11, "raman_active": true, "kinetic_energy": "O 50%, V 26%"}, {"frequency_cm-1": 206, "symmetry": "A2", "relative_intensity": null, "raman_active": false, "kinetic_energy": "O 100%", "motion": "turns VO₄ groups"}, {"frequency_cm-1": 231, "symmetry": "B2 (∥ c)", "relative_intensity": 15, "raman_active": true, "kinetic_energy": "O 41%, Ca 35%, V 20%"}, {"frequency_cm-1": 243, "symmetry": "E (⊥ c)", "relative_intensity": 6, "raman_active": true, "kinetic_energy": "O 84%"}, {"frequency_cm-1": 264, "symmetry": "B1", "relative_intensity": null, "raman_active": true, "kinetic_energy": "O 100%", "motion": "bends VO₄ groups"}, {"frequency_cm-1": 307, "symmetry": "B2 (∥ c)", "relative_intensity": 3, "raman_active": true, "kinetic_energy": "O 37%, Ca 33%, V 29%", "motion": "shifts VO₄ groups"}, {"frequency_cm-1": 308, "symmetry": "E (⊥ c)", "relative_intensity": 3, "raman_active": true, "kinetic_energy": "Ca 45%, O 41%"}, {"frequency_cm-1": 334, "symmetry": "E (⊥ c)", "relative_intensity": 0, "raman_active": true, "kinetic_energy": "O 68%, V 18%"}, {"frequency_cm-1": 370, "symmetry": "B1", "relative_intensity": null, "raman_active": true, "kinetic_energy": "O 100%", "motion": "bends VO₄ groups"}, {"frequency_cm-1": 381, "symmetry": "A1", "relative_intensity": null, "raman_active": true, "kinetic_energy": "O 100%", "motion": "bends VO₄ groups"}, {"frequency_cm-1": 412, "symmetry": "E (⊥ c)", "relative_intensity": 0, "raman_active": true, "kinetic_energy": "O 88%", "motion": "bends VO₄ groups"}, {"frequency_cm-1": 427, "symmetry": "B2 (∥ c)", "relative_intensity": 0, "raman_active": true, "kinetic_energy": "O 69%, V 26%", "motion": "bends VO₄ groups"}, {"frequency_cm-1": 477, "symmetry": "A1", "relative_intensity": null, "raman_active": true, "kinetic_energy": "O 100%", "motion": "bends VO₄ groups"}, {"frequency_cm-1": 509, "symmetry": "B2 (∥ c)", "relative_intensity": 3, "raman_active": true, "kinetic_energy": "O 74%, V 25%", "motion": "bends VO₄ groups"}, {"frequency_cm-1": 775, "symmetry": "E (⊥ c)", "relative_intensity": 100, "raman_active": true, "kinetic_energy": "O 66%, V 34%", "motion": "stretches V–O antisymmetrically"}, {"frequency_cm-1": 784, "symmetry": "B2 (∥ c)", "relative_intensity": 27, "raman_active": true, "kinetic_energy": "O 63%, V 37%", "motion": "stretches V–O antisymmetrically"}, {"frequency_cm-1": 857, "symmetry": "E (⊥ c)", "relative_intensity": 0, "raman_active": true, "kinetic_energy": "O 73%, V 27%", "motion": "stretches V–O antisymmetrically"}, {"frequency_cm-1": 863, "symmetry": "B2 (∥ c)", "relative_intensity": 26, "raman_active": true, "kinetic_energy": "O 69%, V 30%", "motion": "stretches V–O antisymmetrically"}, {"frequency_cm-1": 899, "symmetry": "A1", "relative_intensity": null, "raman_active": true, "kinetic_energy": "O 100%", "motion": "stretches V–O symmetrically"}, {"frequency_cm-1": 925, "symmetry": "A1", "relative_intensity": null, "raman_active": true, "kinetic_energy": "O 100%", "motion": "stretches V–O symmetrically"}]}, "ground_state": {"method": "r²SCAN", "program": "dft", "energy_above_hull_meV_per_atom": 5, "magnetic_order": "none"}, "notes_on_the_results": {"notes": ["The Born charges, as means over directions and each element's atoms, are 2.68 for Ca, 6.17 for Hf, 4.03 for V and −2.11 for O. A line's dipole needn't follow from the mean Born charges, since their principal values run from 2.85 to 5.88 for V and from −4.68 to −0.78 for O."]}, "run_times": {"this_property": ["r²SCAN DFPT Γ-point phonons, permittivity and Born charges with their ground state (12 atoms, 5×5×5 k-mesh, further k-points of its own for the field's response): 34 s on 16 vCPUs (Intel Xeon)."]}}